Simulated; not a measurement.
{"formula": "Mn2ScInO6", "space_group": "R3", "property": "lattice thermal conductivity", "of": {"temperature_K": 300}, "method": {"name": "the phonons' Boltzmann equation with three-phonon, four-phonon and isotope scattering but none by spins, and wave-like tunnelling between branches, on forces from r²SCAN+U", "program": "The DFT code, phono3py 4.13 and FourPhonon 1.3, with our own scripts for the force constants", "known_error": "In our test of r²SCAN near 300 K on 44 crystals that are bonded in three dimensions, it lay typically 13% above single crystals' measured values and 50% above polycrystals', and one in ten was off by a factor of 2. None of those was a metal or a magnet, or held hydrogen."}, "notes": ["The crystal is taken as perfectly ordered, and any mixing of its elements on one kind of site, as in a solid solution, would usually lower the conductivity, and greatly if their masses differ widely.", "The conductivity is a mean over directions, for the perfect lattice as it is at 0 K, whether or not that survives to this temperature.", "The force constants were fitted to the forces in 142 randomly displaced supercells, with Born charges found by perturbation theory with PBEsol+U, on the crystal as relaxed in that, with a U of 3.9 eV on Mn.", "The forces are those of the ferromagnetic state that was calculated, at 0 K. Heat that the spins carry is left out, and so is their scattering of phonons. That scattering would lower the lattice's part, above all where the spins are disordered. In our test at 300 K, MnF₂, MnO and MnTe, and NiO and Fe₂O₃ with a U, came out at 0.7 to 1.4 times their measured conductivities, but Cr₂O₃ at 3.4 times.", "The strongest bonds set the cubic forces' share, which says little of a loosely held atom.", "The carriers' medians are weighted by the heat that each mode carries, and that of the free path needn't be the product of the other two. These medians follow whichever modes still carry the heat, so more scattering can raise them.", "Branches are counted from the lowest at each wavevector.", "The phonons' mesh has 1,089 wavevectors, and a listed mode's share of the heat is that of all its equivalent wavevectors together. The modes nearest Γ also stand for the longer waves that the mesh misses, so their shares, and those of the lowest frequencies, depend on the mesh.", "Tunnelling between branches is in the conductivity, and is left out of the shares of the heat and of the medians.", "An element's sites are numbered in the order in which the structure lists them.", "The heat capacity and the diffusivity too are the vibrations' alone.", "Wavevectors q are in the reciprocal axes of the conventional cell.", "The remaining notes are on the crystal's structure and ground state.", "In our tests on oxides, the gap in r²SCAN with a U missed measured ones by 0.5 eV on average, and was about as often too wide as too narrow.", "r²SCAN+U can choose the wrong magnetic order, or give one to a crystal that really has none."], "values": {"conductivity_W_per_m_K": 8.3, "conductivity_by_axis_W_per_m_K": {"a": 8.2, "b": 8.2, "c": 8.5}, "isotopically_pure_conductivity_W_per_m_K": 8.3, "conductivity_in_100_nm_grains_W_per_m_K": 4.9, "frequency_below_which_heat_is_carried_in_100_nm_grains_cm-1": {"50%": 91, "90%": 212}, "percent_of_heat_by_the_lowest_three_branches_in_100_nm_grains": 78, "lattice_thermal_diffusivity_mm2_per_s": 2.9, "isochoric_heat_capacity_MJ_per_m3_K": 2.89, "heat_carriers": {"median_free_path_nm": 60, "median_speed_km_per_s": 3.5, "median_lifetime_ps": 13, "percent_of_heat_capacity_that_carries_half_the_heat": 0.52}, "frequency_below_which_heat_is_carried_cm-1": {"50%": 68, "90%": 172}, "percent_of_heat_by_frequency_cm-1": {"0 to 25": 6, "25 to 50": 26, "50 to 75": 25, "75 to 100": 18, "100 to 125": 11, "125 to 150": 2, "150 to 175": 2, "175 to 200": 3, "200 to 225": 2, "over 225": 5}, "percent_of_heat_by_branch": {"1": 24, "2": 34, "3": 30, "4": 1, "5": 2, "6": 3, "7 to 30": 7}, "modes_that_carry_the_most_heat": [{"branch": 3, "at": "q = (1/11, 0, 0)", "equivalent_wavevectors": 6, "frequency_cm-1": 49, "speed_km_per_s": 7.2, "lifetime_ps": 46, "percent_of_heat": 9.6}, {"branch": 3, "at": "q = (0, 0, 1/3)", "equivalent_wavevectors": 2, "frequency_cm-1": 51, "speed_km_per_s": 6.3, "lifetime_ps": 64, "percent_of_heat": 4.9}, {"branch": 2, "at": "q = (1/11, 0, 0)", "equivalent_wavevectors": 6, "frequency_cm-1": 25, "speed_km_per_s": 3.7, "lifetime_ps": 63, "percent_of_heat": 3.6}, {"branch": 1, "at": "q = (0, 1/11, 1/3)", "equivalent_wavevectors": 6, "frequency_cm-1": 38, "speed_km_per_s": 3.7, "lifetime_ps": 57, "percent_of_heat": 3.2}, {"branch": 2, "at": "q = (1/11, 0, 1/3)", "equivalent_wavevectors": 6, "frequency_cm-1": 39, "speed_km_per_s": 3.6, "lifetime_ps": 59, "percent_of_heat": 3.2}, {"branch": 1, "at": "q = (1/11, 0, 0)", "equivalent_wavevectors": 6, "frequency_cm-1": 24, "speed_km_per_s": 3.6, "lifetime_ps": 52, "percent_of_heat": 2.8}, {"branch": 3, "at": "q = (1/11, 0, 1/3)", "equivalent_wavevectors": 6, "frequency_cm-1": 70, "speed_km_per_s": 6.5, "lifetime_ps": 16, "percent_of_heat": 2.8}, {"branch": 2, "at": "q = (0, 1/11, 1/3)", "equivalent_wavevectors": 6, "frequency_cm-1": 40, "speed_km_per_s": 3.7, "lifetime_ps": 40, "percent_of_heat": 2.3}], "heat_capacity_weighted_anharmonic_linewidth_percent_of_frequency": 1.6, "cubic_forces_at_classical_thermal_displacements_percent_of_harmonic": 16, "four_phonon_percent_of_heat_carrying_phonons_scattering": 3, "tunnelling_percent_of_conductivity": 3}, "structure": {"cell": {"a": 5.246, "c": 14.067}, "sites": [["Mn", "3a", 0, 0, 0], ["Mn", "3a", 0, 0, 0.4871], ["Sc", "3a", 0, 0, 0.6983], ["In", "3a", 0, 0, 0.2081], ["O", "9b", 0.0086, 0.2935, 0.0876], ["O", "9b", 0.0046, 0.6251, 0.2627]], "relaxed_in": "r²SCAN+U (U = 1.7 eV on Mn)", "starting_structure": "a calculated one from the Alexandria database"}, "ground_state": {"method": "r²SCAN+U", "program": "dft", "energy_above_hull_meV_per_atom": 59, "magnetic_order": "ferromagnetic"}, "notes_on_the_results": {"notes": ["The conductivity would be 3% higher without four-phonon scattering, and unchanged in the relaxation-time approximation.", "Our own correction for the longest sound waves, which phono3py's mesh samples poorly, gives 15% of the conductivity.", "The grains' walls are taken to scatter every phonon. The conductivity in grains includes 0.28 W/(m K) of tunnelling, which was calculated again with the walls' scattering added to the modes' widths.", "Tunnelling isn't calculated again for the mean values without four-phonon scattering and with one isotope of each element, but is held at 0.28 W/(m K).", "By the fitted force constants, the lowest optical mode at Γ is 149 cm⁻¹, moving the atoms mostly along c, with 50% of its kinetic energy on Mn (49% on Mn2), 34% on In and 11% on Sc; and the lowest mode of the waves that double the cell, at q = (1/2, 0, 1/2), is 105 cm⁻¹, with 60% of its kinetic energy on In, 20% on Mn (13% on Mn1) and 19% on O (11% on O1). A mode can be low because its atoms are heavy, so these shares needn't show which atom is held most loosely.", "A separate calculation of its harmonic spectrum, by frozen waves, found no imaginary mode at its own wavevectors."]}, "run_times": {"this_property": ["Drawing of randomly displaced supercells: 1 s on 4 vCPUs (Intel Xeon).", "r²SCAN+U single point, 146 runs (spin-polarised): from 10 s (30 atoms, 24 k-points) to 55 s (50 atoms, 40 k-points) on 16 vCPUs, summing to 44 min.", "PBEsol+U single point, 3 runs (10 atoms, spin-polarised): from 9 s (98 k-points) to 69 s (7×7×7 k-mesh) on 4 vCPUs, summing to 1.8 min.", "PBEsol+U relaxation (10 atoms, 196 k-points, spin-polarised, 5 steps): 13 s on 16 vCPUs (AMD EPYC).", "PBEsol+U single point with band energies (10 atoms, 7×7×7 k-mesh, bands at 175 k-points, spin-polarised): 21 s on 16 vCPUs (AMD EPYC).", "PBEsol+U single point with band energies, 2 runs (10 atoms, 7×7×7 k-mesh, spin-polarised): 23 s (bands at 22 k-points) and 23 s (bands at 15 k-points) on 4 vCPUs (AMD EPYC).", "PBEsol+U DFPT permittivity and Born charges with their ground state (10 atoms, 6×6×6 k-mesh, further k-points of its own for the field's response, spin-polarised): 36 s on 16 vCPUs (AMD EPYC).", "phono3py and FourPhonon, phonon Boltzmann transport with three-phonon scattering and randomly sampled four-phonon processes, after a fit of force constants to given forces (10 atoms, 1,089 three-phonon q-points): 4.5 min on 16 vCPUs (AMD EPYC).", "Together these used 13 vCPU-hours."]}}